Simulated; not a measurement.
{"formula": "Cr3TeBr7", "space_group": "P3m1", "property": "electric field gradients and quadrupole couplings", "method": {"name": "r²SCAN+U+rVV10 (U = 1 eV on Cr)", "program": "dft", "known_error": "In our tests on 74 crystals, none a known magnet or with a U, 83 quadrupole couplings lay typically 10% from the measured ones, but small ones can be far off, and in four salts with nearly degenerate d orbitals Fe's Mössbauer splittings were mostly 1.6 to 3 times too large."}, "notes": ["The gradients are for atoms at rest. Vzz is the tensor's principal value of largest size. A coupling is the size of eQVzz/h, for the isotope's tabulated quadrupole moment Q (Stone, IAEA, INDC(NDS)-0833, 2021). A site's number counts its element's sites in the structure's order.", "Spin–orbit coupling is left out, which can move the gradients at and beside Te. In our tests it moved some heavy elements' by next to nothing, and Bi's in Bi₂Se₃ by over half.", "The remaining notes are on the crystal's structure and ground state.", "In our tests on five chlorides and bromides, the gap in r²SCAN with a U was up to 1.5 eV too narrow.", "With spin–orbit coupling a gap in r²SCAN+U+rVV10 is usually too narrow, so it needn't be nearer the real one than the gap without.", "r²SCAN+U+rVV10 can choose the wrong magnetic order, or give one to a crystal that really has none."], "caution": "The crystal's structure or ground state is in some doubt; see the notes after the results.", "structure": {"cell": {"a": 7.404, "c": 6.201}, "sites": [["Cr", "3d", 0.1677, 0.8323, 0], ["Te", "1a", 0, 0, 0.2597], ["Br", "1b", "1/3", "2/3", 0.7473], ["Br", "3d", 0.4941, 0.5059, 0.2276], ["Br", "3d", 0.8386, 0.1614, 0.7757]], "relaxed_in": "r²SCAN+U+rVV10 (U = 1 eV on Cr)", "starting_structure": "a calculated one, made by putting other elements into a structure from the Materials Project or the Crystallography Open Database and relaxing it with the learned potential PET-OMat"}, "values": {"sites": {"Cr": {"Vzz_1e21_V_per_m2": -1.48, "asymmetry": 0.01, "isotope": "53Cr", "quadrupole_coupling_size_MHz": 5.37, "highest_NQR_line_MHz": 2.69}, "Te": {"Vzz_1e21_V_per_m2": -9.08, "asymmetry": 0.17}, "Br1": {"Vzz_1e21_V_per_m2": -1.36, "asymmetry": 0.18, "Vzz_axis": "at 58° to its shortest bond (to Cr)", "isotope": "79Br", "quadrupole_coupling_size_MHz": 10.1, "highest_NQR_line_MHz": 5.09}, "Br2": {"Vzz_1e21_V_per_m2": -31.3, "asymmetry": 0.34, "Vzz_axis": "at 90° to its shortest bond (to Cr)", "isotope": "79Br", "quadrupole_coupling_size_MHz": 234, "highest_NQR_line_MHz": 119}, "Br3": {"Vzz_1e21_V_per_m2": -29.8, "asymmetry": 0.14, "Vzz_axis": "at 89° to its shortest bond (to Cr)", "isotope": "79Br", "quadrupole_coupling_size_MHz": 223, "highest_NQR_line_MHz": 112}}}, "ground_state": {"method": "r²SCAN+U+rVV10", "program": "dft", "energy_above_hull_meV_per_atom": 9, "magnetic_order": "antiferromagnetic"}, "notes_on_the_results": {"notes": ["By Löwdin's projections, Br1's p orbital along the axis of Vzz holds 1.81 electrons, and the two across it 1.79 each on average; Br2's p orbital along the axis of Vzz holds 1.95 electrons, and the two across it 1.71 each on average; Br3's p orbital along the axis of Vzz holds 1.94 electrons, and the two across it 1.71 each on average. These counts move charge from anions to cations, so they compare only between sites with like neighbours, and to about 0.03 electron. In our tests such counts followed large changes of a gradient, but not always those of about 10%.", "The gradients are those of the magnetic state, whose order, uneven filling of the orbitals or slight distortion can give a site a gradient or an asymmetry that the structure's symmetry forbids. Where it makes a site's atoms differ, the largest is given. Vzz runs from −1.48 to −1.31 at Cr. An NQR line leaves out the hyperfine field of that order, which would split it.", "The remaining notes are on the crystal's structure and ground state.", "In its magnetic order, a distortion strains the crystal by up to 0.3% and shifts atoms by up to 0.01 Å, which is averaged out in the structure that is given."]}, "run_times": {"this_property": ["r²SCAN+U+rVV10 single point with electric field gradients (22 atoms, 90 k-points, spin-polarised): 85 s on 16 vCPUs (Intel Xeon).", "r²SCAN+U+rVV10 single point (22 atoms, 90 k-points, spin-polarised): 42 s on 16 vCPUs (AMD EPYC).", "Together these used 34 vCPU-minutes."]}}